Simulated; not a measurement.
{"material": "AlN with Zn on 8.33% of the cation sites and Si on 8.33% of the cation sites, as a (0001) film at +1% biaxial strain", "series": ["AlN with 4 X on cation sites and 4 Si on cation sites, in a cell of 48 formula units, as a film at +1% strain: the element X changes", "AlN with 4 Zn on cation sites and 4 X on cation sites, in a cell of 48 formula units, as a film at +1% strain: the element X changes", "AlN with 4 Zn on cation sites and 4 Si on cation sites, in a cell of 48 formula units, as a film: the strain changes", "AlN with n Zn on cation sites and n Si on cation sites, in a cell of 48 formula units, as a film at +1% strain: the number n changes"], "method": "Plane-wave PAW DFT in our DFT code, with static nuclei, in a neutral periodic cell of 48 formula units, Al40Zn4Si4N48. Structures were searched with the learned potential PET-MAD, which also proposed the steps, and relaxed on r²SCAN+rVV10's forces at the k-point (¼, ¼, ¼). Values in r²SCAN, PBEsol and LDA are each relaxed again in that functional, on its own lattice, and HSE06's are single points on the r²SCAN+rVV10 structures. Energies, gaps and charges are taken on four k-points that include Γ, after a search for lower electronic states, which also tries spin in the main method, and in the others if the gap is narrow. A gap is between the last filled and the first empty level there, a defect's included. The smooth cutoff is centred at 570 eV, or 510 eV in HSE06. The film is a bulk cell with no surfaces, whose plane is held at this strain from the same composition's stress-free wurtzite phase (positive is tensile). Its height is free. The cations are in one fixed quasi-random arrangement. Coordinations are Hoppe's effective ones, with their weighted bond lengths. The dopants' and vacancies' sites aren't searched again in the reversed state, so it can differ in energy. Uniform reversal is a climbing elastic band on which the columns of atoms along c are held in step. The atoms are otherwise free. A barrier is its top over the starting state. That top wasn't tested for a second unstable direction, so a lower way may lie beside it. The polarisation is half the charge that a reversal moves along c, by Berry phases. Those phases, and the images' and the reversed state's energies, are at (¼, ¼, ¼). The steepest slope is the field along c at which the band's own path would run downhill throughout. Nothing is relaxed in a field, so it only estimates the intrinsic coercive field. Real films switch by nuclei and moving walls, at lower fields. The free path holds no atoms, and its barrier depends on the cell's size. It was searched with PET-MAD, on which its way between the saddles rests. The other methods have only the saddle that is highest in the main one.", "known_errors": ["The checks against measurements give mean differences, for r²SCAN+rVV10 unless another method is named. Our marks were set beforehand. A value's is in brackets, and changes between compositions or stresses have to be within 50% of their size, with 80% going the right way.", "The polarisation, against the remanent one of AlScN, AlBN, AlYN, AlGdN, GaScN and ZnMgO films: 7% off on 15 values (mark 10%); the changes are 37% off; 6 of 6 go the right way. This met our marks.", "The steepest slope of a uniform reversal's energy against its polarisation, in stress-free cells, against alloy films' coercive fields: 4.0 times as large on 9 values (mark 50%). This missed our marks. In clamped AlScN it's 6 times. Films switch by nuclei and moving walls.", "That slope's relative changes, against those of coercive fields: the changes are 39% off; 12 of 14 go the right way. This met our marks.", "Barriers have no measured values. Other dopants weren't checked, nor the effects of vacancies.", "VASP's r²SCAN+rVV10 differs by 1% on 6 barriers (of 228 meV per formula unit on average).", "In undoped crystals, on 24 barriers (of 409 meV per formula unit on average), the differences from the RPA are 3% for r²SCAN+rVV10, 4% for r²SCAN, 8% for PBEsol, 4% for LDA and 2% for HSE06.", "The free path is searched twice, the second time harder, and the lower sound one is kept. ", "Our DFT code warns that the Berry phases' mesh is coarse, but 2×2×4 k-points changed 7 polarisations by 0.2% at most.", "Another quasi-random arrangement of the dopants changed 12 uniform barriers by 4% on average, and 19 meV per formula unit at most."], "starting_state": {"r²SCAN+rVV10": {"a_A": 3.132, "c_A": 4.959, "c_over_a": 1.584, "mean_u": 0.3834, "least_and_most_buckling_of_a_column_A": [0.49, 0.65], "volume_per_cation_site_A3": 21.06, "by_element": {"Al": {"coordination": 3.9, "bond_A": 1.893, "bader_charge_e": 2.5}, "Zn": {"coordination": 4.0, "bond_A": 2.023, "bader_charge_e": 1.1}, "Si": {"coordination": 3.9, "bond_A": 1.786, "bader_charge_e": 3.13}, "N": {"coordination": 3.8, "bond_A": 1.887, "bader_charge_e": -2.44}}, "mean_stress_in_the_plane_GPa": 4.5}, "gap_eV": {"r²SCAN+rVV10": 3.7, "HSE06": 4.54}}, "uniform_reversal": {"by the layered hexagonal structure": {"motion": "Each buckled layer flattens, and buckles the other way.", "barrier_meV_per_formula_unit": {"r²SCAN+rVV10": 383.6, "r²SCAN": 389.4, "PBEsol": 345.0, "LDA": 351.1, "HSE06": 382.6}, "polarisation_uC_per_cm2": {"r²SCAN+rVV10": 131.9, "r²SCAN": 131.7, "PBEsol": 130.7, "LDA": 132.8}, "steepest_slope_as_a_field_there_and_back_MV_per_cm": {"r²SCAN+rVV10": [35.5, 36.0], "r²SCAN": [35.7, 36.2], "PBEsol": [31.7, 32.3], "LDA": [32.8, 33.5]}, "reversed_state's_energy_meV_per_formula_unit": {"r²SCAN+rVV10": 0.8, "r²SCAN": 0.8, "PBEsol": 0.6, "LDA": 0.6}, "r²SCAN+rVV10": {"anions'_mean_travel_against_the_cations_A": 1.156, "effective_charge_of_an_anion_over_that_travel_e": -3.0, "images": {"charge_switched_uC_per_cm2": [0.0, 8.1, 19.7, 36.8, 62.3, 96.0, 132.4, 168.9, 202.9, 228.1, 244.7, 256.0, 263.8], "energy_meV_per_formula_unit": [0.0, 20.5, 72.2, 150.5, 251.8, 347.1, 383.9, 346.9, 250.8, 149.8, 72.8, 21.2, 0.8], "largest_force_left_eV_per_A": 0.05}}, "top": {"r²SCAN+rVV10": {"a_A": 3.132, "c_A": 4.404, "c_over_a": 1.406, "mean_u": 0.5004, "least_and_most_buckling_of_a_column_A": [-0.01, 0.01], "volume_per_cation_site_A3": 18.7, "by_element": {"Al": {"coordination": 3.7, "bond_A": 1.844, "bader_charge_e": 2.53}, "Zn": {"coordination": 3.5, "bond_A": 1.92, "bader_charge_e": 1.13}, "Si": {"coordination": 3.6, "bond_A": 1.752, "bader_charge_e": 3.18}, "N": {"coordination": 3.6, "bond_A": 1.838, "bader_charge_e": -2.46}}, "mean_stress_in_the_plane_GPa": -25.4}, "gap_eV": {"r²SCAN+rVV10": 3.73, "HSE06": 4.46}}}}, "lowest_free_path_found": {"search": "PET-MAD relaxed 10 paths, towards 1 reversed state. The one that was kept, by its r²SCAN+rVV10 top, began as the route by the layered hexagonal structure, taken by single columns. It has 20 high summits in PET-MAD, of which r²SCAN+rVV10 refined 1.", "barrier_meV_per_formula_unit": {"r²SCAN+rVV10": 86.1, "r²SCAN": 82.3, "PBEsol": 83.6, "LDA": 87.2, "HSE06": 82.4}, "r²SCAN+rVV10": {"barrier_eV_per_cell": 4.13, "barrier_over_the_lowest_uniform_one": 0.22, "columns_at_the_top": {"under a fifth of the way": 16, "on their way": 1, "over four fifths of the way": 7}}, "top": {"r²SCAN+rVV10": {"a_A": 3.132, "c_A": 5.034, "c_over_a": 1.608, "mean_u": 0.4561, "least_and_most_buckling_of_a_column_A": [-0.67, 0.68], "volume_per_cation_site_A3": 21.38, "by_element": {"Al": {"coordination": 3.9, "bond_A": 1.886, "bader_charge_e": 2.5}, "Zn": {"coordination": 3.9, "bond_A": 2.009, "bader_charge_e": 1.11}, "Si": {"coordination": 4.0, "bond_A": 1.776, "bader_charge_e": 3.15}, "N": {"coordination": 3.8, "bond_A": 1.879, "bader_charge_e": -2.44}}, "mean_stress_in_the_plane_GPa": 3.0}, "gap_eV": {"r²SCAN+rVV10": 3.53, "HSE06": 4.33}}}, "changes": {"from": "AlN with Zn on 8.33% of the cation sites and Si on 8.33% of the cation sites, as a (0001) film at 0% biaxial strain", "the barrier to uniform reversal by the layered hexagonal structure, in meV per formula unit": {"r²SCAN+rVV10": -72.4, "r²SCAN": -70.7, "PBEsol": -70.5, "LDA": -73.7, "HSE06": -71.8, "methods_agree_on_the_sign": "yes"}, "the barrier on the lowest free path found, in meV per formula unit": {"r²SCAN+rVV10": -4.6, "r²SCAN": -4.7, "PBEsol": -3.8, "LDA": -4.0, "HSE06": -4.9, "methods_agree_on_the_sign": "yes"}, "the polarisation that reverses by the layered hexagonal structure, in μC/cm²": {"r²SCAN+rVV10": -4.6, "r²SCAN": -4.5, "PBEsol": -4.8, "LDA": -4.9, "methods_agree_on_the_sign": "yes"}}, "r²SCAN+rVV10_structure_at_the_top_by_the_layered_hexagonal_structure": {"cell_A": [[9.395, 0.0, 0.0], [0.0, 10.848, 0.0], [0.0, 0.0, 8.807]], "fractional_positions": {"Al": "0.0023 0.0000 0.9754; 0.1681 0.2484 0.9748; 0.9989 0.1686 0.2210; 0.1684 0.4188 0.2131; 0.9983 0.0002 0.4661; 0.1664 0.2528 0.4657; 0.0002 0.1661 0.7202; 0.1640 0.4128 0.7262; 0.0002 0.5006 0.9666; 0.1669 0.7521 0.9619; 0.0006 0.6661 0.2224; 0.1693 0.9157 0.2283; 0.0012 0.5000 0.4738; 0.1681 0.7472 0.4806; 0.9985 0.6666 0.7194; 0.1660 0.9205 0.7135; 0.3329 0.9997 0.9744; 0.4969 0.2515 0.9681; 0.3351 0.1656 0.2288; 0.4975 0.4200 0.2168; 0.5002 0.2530 0.4736; 0.3316 0.1635 0.7127; 0.3350 0.5010 0.9466; 0.5007 0.7479 0.9569; 0.5007 0.9137 0.2213; 0.4990 0.7460 0.4853; 0.5009 0.9204 0.7205; 0.8342 0.2515 0.9669; 0.6641 0.1684 0.2143; 0.6665 0.0006 0.4679; 0.8314 0.2492 0.4743; 0.6668 0.1639 0.7274; 0.8360 0.4152 0.7195; 0.6659 0.4991 0.9550; 0.8337 0.7487 0.9684; 0.8302 0.9173 0.2145; 0.6642 0.4988 0.4864; 0.8334 0.7522 0.4734; 0.6709 0.6685 0.7184; 0.8334 0.9190 0.7269", "Zn": "0.3357 0.9994 0.4694; 0.5027 0.4116 0.7269; 0.3321 0.6725 0.7303; 0.6643 0.0003 0.9717", "Si": "0.3343 0.6626 0.2144; 0.3335 0.5010 0.4900; 0.8328 0.4185 0.2217; 0.6667 0.6632 0.2240", "N": "0.9993 0.0003 0.2216; 0.1663 0.2532 0.2217; 0.9992 0.1692 0.4660; 0.1741 0.4233 0.4693; 0.9992 0.0023 0.7203; 0.1647 0.2492 0.7193; 0.9994 0.1681 0.9756; 0.1676 0.4179 0.9690; 0.9924 0.4952 0.2219; 0.1758 0.7435 0.2235; 0.9989 0.6652 0.4651; 0.1593 0.9112 0.4676; 0.9999 0.4998 0.7193; 0.1577 0.7542 0.7199; 0.0011 0.6655 0.9771; 0.1650 0.9154 0.9750; 0.3341 0.9993 0.2080; 0.4993 0.2539 0.2233; 0.3322 0.1751 0.4693; 0.4914 0.4253 0.4563; 0.3328 0.9987 0.7365; 0.4997 0.2410 0.7191; 0.3326 0.1684 0.9729; 0.4992 0.4208 0.9861; 0.3301 0.5067 0.2263; 0.5020 0.7348 0.2229; 0.3339 0.6572 0.4539; 0.5060 0.9073 0.4640; 0.3268 0.4982 0.7105; 0.5092 0.7520 0.7207; 0.3332 0.6648 0.9905; 0.4941 0.9087 0.9781; 0.6665 0.0018 0.2349; 0.8323 0.2618 0.2204; 0.6665 0.1705 0.4677; 0.8330 0.4172 0.4644; 0.6683 0.0000 0.7046; 0.8341 0.2509 0.7215; 0.6670 0.1763 0.9738; 0.8337 0.4190 0.9773; 0.6765 0.5032 0.2234; 0.8239 0.7442 0.2212; 0.6679 0.6641 0.4621; 0.8347 0.9156 0.4680; 0.6758 0.5039 0.7192; 0.8344 0.7503 0.7211; 0.6672 0.6640 0.9808; 0.8408 0.9121 0.9735"}}, "run_times": ["one route's r²SCAN+rVV10 relaxations and elastic bands in our DFT code, with starts and steps from PET-MAD (96 atoms): 557 s on 8 vCPUs (Intel Xeon).", "a search for paths with PET-MAD, and its r²SCAN+rVV10 saddles in our DFT code, 2 runs (96 atoms): 2,739 to 5,424 s each on 16 vCPUs (AMD EPYC).", "r²SCAN+rVV10 single points in our DFT code, with a search for lower electronic states and Bader charges (96 atoms): 303 s on 8 vCPUs (Intel Xeon).", "the phases, bands and saddle relaxed again in r²SCAN, in our DFT code, with steps from PET-MAD (96 atoms): 399 s on 8 vCPUs (Intel Xeon).", "r²SCAN single points in our DFT code, with a search for lower electronic states (96 atoms): 57 s on 8 vCPUs (AMD EPYC).", "the phases, bands and saddle relaxed again in PBEsol, in our DFT code, with steps from PET-MAD (96 atoms): 376 s on 8 vCPUs (Intel Xeon).", "PBEsol single points in our DFT code, with a search for lower electronic states (96 atoms): 41 s on 8 vCPUs (Intel Xeon).", "the phases, bands and saddle relaxed again in LDA, in our DFT code, with steps from PET-MAD (96 atoms): 462 s on 8 vCPUs (Intel Xeon).", "LDA single points in our DFT code, with a search for lower electronic states (96 atoms): 53 s on 8 vCPUs (AMD EPYC).", "HSE06 single points in our DFT code, with a search for lower electronic states (96 atoms): 22 s on one H100.", "r²SCAN+rVV10 single points in our DFT code, with a search for lower electronic states and Berry phases (96 atoms): 213 s on 8 vCPUs (Intel Xeon).", "r²SCAN single points in our DFT code, with a search for lower electronic states and Berry phases (96 atoms): 165 s on 8 vCPUs (Intel Xeon).", "PBEsol single points in our DFT code, with a search for lower electronic states and Berry phases (96 atoms): 80 s on 8 vCPUs (AMD EPYC).", "LDA single points in our DFT code, with a search for lower electronic states and Berry phases (96 atoms): 73 s on 8 vCPUs (AMD EPYC)."]}